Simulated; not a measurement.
{"formula": "CrMnPt6", "space_group": "P4/mmm", "property": "plasma frequency and Fermi velocity", "method": {"name": "r²SCAN", "program": "The DFT code and BoltzTraP2 26.3.1", "known_error": "In our tests on 28 metals, its plasma frequencies missed the measured ones by 13% in the median and were mostly too high, most of all in the magnets Fe and FeSn, at 1.7 and 2.6 times the measured."}, "notes": ["BoltzTraP2 interpolated the bands from 10710 irreducible k-points. The sums over the Fermi surface are at 300 K, without spin–orbit coupling. The plasma frequency is Drude's, unscreened. All electrons are taken to have one mean free path λ, which isn't calculated. Correlations that make electrons heavier are left out.", "These are the figures of the magnetic order that is given, and can change much with that order.", "The remaining notes are on the crystal's structure and ground state.", "r²SCAN puts the magnetic metals Cr, Fe and Co too low in energy beside many of their compounds, so one that has been made can seem unstable, most of all where that element is among its competing phases.", "r²SCAN can give a metal moments that are too large, or that the real one lacks, and can choose the wrong order."], "caution": "The crystal's structure or ground state is in some doubt; see the notes after the results.", "values": {"plasma_frequency_eV": 3.41, "rms_fermi_velocity_1e5_m_per_s": 2.28, "resistivity_times_mean_free_path_1e-16_ohm_m2": 12.1, "lowest_plasma_frequency_eV": 2.65, "highest_plasma_frequency_eV": 3.73, "resistivity_times_mean_free_path_along_best_axis_1e-16_ohm_m2": 10.2, "resistivity_times_mean_free_path_along_worst_axis_1e-16_ohm_m2": 19.9}, "structure": {"cell": {"a": 3.903, "c": 7.826}, "sites": [["Cr", "1a", 0, 0, 0], ["Mn", "1b", 0, 0, 0.5], ["Pt", "1c", 0.5, 0.5, 0], ["Pt", "1d", 0.5, 0.5, 0.5], ["Pt", "4i", 0, 0.5, 0.2483]], "relaxed_in": "r²SCAN", "starting_structure": "a calculated one from the Materials Project"}, "ground_state": {"method": "r²SCAN", "program": "dft", "energy_above_hull_meV_per_atom": 4, "magnetic_order": "antiferromagnetic", "kind_of_order_is_decided_in_this_method": false}, "notes_on_the_results": {"notes": ["The plasma frequency is 3.73 eV in the ab plane and 2.65 along c, with a root mean square of 3.41. On their own k-mesh, these sums have 1.27 states per eV and atom at the Fermi level.", "The resistivity times λ is 10.2 × 10⁻¹⁶ Ω m² in the ab plane and 19.9 along c, with a harmonic mean of 12.1.", "The remaining notes are on the crystal's structure and ground state.", "The magnetic order is undecided, since the lowest states are too close to rank with confidence.", "In its magnetic order, a distortion shifts atoms by up to 0.02 Å, which is averaged out in the structure that is given."]}, "run_times": {"this_property": ["r²SCAN single point with band energies, 61 runs (16 atoms, 392 k-points, spin-polarised): from 37 s (bands at 44 k-points) to 2.6 min (bands at 320 k-points) on 16 vCPUs (AMD EPYC), summing to 2.0 h.", "BoltzTraP2, band interpolation and Boltzmann transport, 5 runs (16 atoms, 28 bands): from 4 s (44 irreducible k-points) to 29 s (1,467 irreducible k-points) on 4 vCPUs (Intel Xeon), summing to 55 s.", "BoltzTraP2, band interpolation and Boltzmann transport, 2 runs (16 atoms, 28 bands): 82 s (3,900 irreducible k-points) and 11 min (10,710 irreducible k-points) on 32 vCPUs (AMD EPYC).", "Together these used 38 vCPU-hours."]}}